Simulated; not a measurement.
{"formula": "CeFe(PO4)2", "space_group": "P-3", "property": "orbital make-up of the electronic states", "method": {"name": "r²SCAN+U (U = 1 eV on Ce and 2.5 eV on Fe), with Löwdin's projections of the states", "program": "dft", "known_error": "We haven't tested it with a U on an f shell, and without a U another choice of orbitals often changes a share by 10 to 60% of itself, and typically moves a centre by 0.1 eV, or by 0.3 for an early metal's d and 0.7 for a metal's p."}, "notes": ["The DFT code projects the states on free atoms' orbitals, made orthogonal by Löwdin's method, and our own script averages over energy, so counts and shares are approximate.", "A shell's centre is the mean energy of the middle 80% of its filled states, over all its element's atoms, and its marks are the means around their 10% and 90% points. Its count includes its share of the bonds, so a formally empty shell has one too.", "What a shell has below the lowest energy that is counted, as in the 2s bands of N, O and F, is left out, so its count can be short.", "Energies are from the valence-band top, and states are counted down to −12 eV. A shell may have gaps between its marks, so its centre is a mean and needn't be a level. Weight in a distant band can pull a mark far out, and the centre too.", "The U lowers the filled states of the shell that it acts on and raises the empty ones, so these figures depend on its size.", "The shares of the highest filled and the lowest empty state are means over any states that are degenerate with them. Those within 0.3 eV can differ, since a flatter band nearby can outweigh that state.", "The rest of the states lies in shells that aren't named, such as most elements' outer s, or in no orbital, as between the atoms. Most metals' empty p shells aren't projected on, so their neighbours' counts and shares take in part of that weight.", "The d shell of Ce is wide enough to take in part of the neighbours' states, so its weight in the filled states can be too high.", "These states are calculated without spin–orbit coupling, which would split Ce 4f.", "The remaining notes are on the crystal's structure and ground state.", "In our tests on oxides, the gap in r²SCAN with a U missed measured ones by 0.5 eV on average, and was about as often too wide as too narrow.", "r²SCAN+U can choose the wrong magnetic order, or give one to a crystal that really has none."], "caution": "The crystal's structure or ground state is in some doubt; see the notes after the results.", "values": {"filled_shells": {"Ce 5d": {"electrons_per_atom": 1.0, "centre_eV": -4.48, "lower_mark_eV": -7.5, "upper_mark_eV": -2.3}, "Ce 4f": {"electrons_per_atom": 1.2, "centre_eV": -0.17, "lower_mark_eV": -2.5, "upper_mark_eV": 0.0}, "Fe 3d": {"electrons_per_atom": 5.6, "centre_eV": -7.4, "lower_mark_eV": -9.6, "upper_mark_eV": -3.6}, "P 3p": {"electrons_per_atom": 1.0, "centre_eV": -6.56, "lower_mark_eV": -8.4, "upper_mark_eV": -4.2}, "O 2p": {"electrons_per_atom": 5.0, "centre_eV": -4.33, "lower_mark_eV": -8.1, "upper_mark_eV": -2.1}}, "shares_within_0.3_eV_of_the_valence_band_top_percent": {"Ce 4f": 99, "O 2p": 1}, "shares_within_0.3_eV_of_the_conduction_band_bottom_percent": {"Fe 3d": 90, "O 2p": 7, "Ce 4f": 1, "P 3p": 1, "Ce 5d": 1, "the rest": 1}, "shares_of_the_highest_filled_state_percent": {"Ce 4f": 99, "O 2p": 1}, "shares_of_the_lowest_empty_state_percent": {"Fe 3d": 93, "O 2p": 4, "P 3p": 1, "Ce 5d": 1, "the rest": 1}}, "structure": {"cell": {"a": 4.97, "c": 6.841}, "sites": [["Ce", "1a", 0, 0, 0], ["Fe", "1b", 0, 0, 0.5], ["P", "2d", "1/3", "2/3", 0.2417], ["O", "2d", "1/3", "2/3", 0.0181], ["O", "6g", 0.0928, 0.3388, 0.3103]], "relaxed_in": "r²SCAN+U (U = 1 eV on Ce and 2.5 eV on Fe)", "starting_structure": "a calculated one from the Alexandria database"}, "ground_state": {"method": "r²SCAN+U", "program": "dft", "energy_above_hull_meV_per_atom": 42, "magnetic_order": "antiferromagnetic"}, "notes_on_the_results": {"notes": ["The remaining notes are on the crystal's structure and ground state.", "The crystal's relaxation began in space group P-3m1 with 12 atoms in the primitive cell, and didn't keep that symmetry.", "The electrons with a U may settle in several states, and this is the lowest that a search found in this cell. An order of f orbitals can distort a crystal far more here than it really does."]}, "run_times": {"this_property": ["r²SCAN+U single point with density of states (24 atoms, 60 k-points, 616-point k-mesh for the density of states, spin-polarised): 84 s on 16 vCPUs (Intel Xeon)."]}}